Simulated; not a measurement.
{"film": "amorphous In–Zn oxide (In:Zn = 1:2)", "defect": "one added F", "method": "Plane-wave PAW DFT in our DFT code, at the one k-point (¼, ¼, ¼) and at the film's own fixed lattice. r²SCAN found the structures, with the middle of a smooth cutoff at 330 eV in the searches and then at 540 eV. HSE06, DD-PBE0 and HISS are single points at those structures, at 510 eV. DD-PBE0 has 1/ε∞ = 0.249 of exact exchange, by the film's calculated ε∞, and HISS is a double range-separated hybrid. An even number of electrons was relaxed without spin, and then tested for a lower magnetic state in r²SCAN, but not in the hybrids. \"HSE06, relaxed\" is no single point, but has each structure converged again in HSE06. At each charge DFT relaxed starting structures about the site. Where a first round of those gave a form of the wanted sort, with an even number of electrons, a learned potential proposed more. The lowest form of that sort was taken, which needn't be the lowest in the cell. Where hops were searched, it then settled, step by step, into any lower minimum that it reaches with its charge kept, either over less than 0.2 eV or, if that minimum is no hop away, by a way no higher than its lowest hop. The film wasn't annealed about it. Only the ion F⁻ was searched, between the film's atoms or in the place of an O that it pushes out. The first starts lay within about 3.5 Å of the chosen O, and were followed wherever they relaxed to. A formation energy has the Fermi level at the same method's conduction edge, counts F from ½F₂ at rest, and has Kumagai and Oba's correction for a charge's images. A site that has no such form, as one that traps nothing, has no value. Two sites that lead to one form count once. Each quantity is over the sites that have it in all the methods shown, if there are at least four, and a method that lacks over a fifth of its sites isn't shown. Any groups are by the metals about the defect's anion, or for a level or a filling about the O that was taken out.", "film's_making": "The film is modelled by 7 cubic, periodic and stoichiometric cells of 156 atoms, with no surface and no hydrogen of their own. A learned potential cooled each from a melt, at 10 K/ps from 1,900 to 700 K, at no pressure. 1 more of this film's cells was dropped for beginning to crystallise. r²SCAN relaxed the cells to zero pressure, though a cube keeps a shear stress of about 1 GPa, and aged them: it put a vacancy (neutral, and +2) or a proton at each O, or a hydride beside each metal atom, relaxed, undid that and relaxed again, and kept any form that was over 0.04 eV lower with no O–O or metal–metal bond. A wider search can still find lower ones. A sputtered or ALD film isn't made so, and its structure may differ.", "known_errors": {"levels": "At 30 sites of ten such defects in three compositions, r²SCAN's search was repeated with up to twice the starts and other random shakes. Of their 55 forms, 51 kept their energy within 0.05 eV. The other four differed by 0.3 to 0.5 eV (20 to 35% of r²SCAN's mean gap), two each way, so a search can miss a lower form. In cells four times as large, relaxed again in r²SCAN at the lower cutoff and with no new search, 55 formation energies moved by 0.13 eV, and 39 levels by 0.12 (root mean squares; both about 9% of that gap). Those of charged added O, of two holes and of two trapped electrons moved by up to 0.5. At the same structures, 16 r²SCAN levels differed in VASP by 0.04 eV, and 47 formation energies by 0.08 (root mean squares; 3 and 6% of that gap)."}, "lab_check": {"levels": "No energy or level of this defect in an amorphous film was compared with a measurement, so those and their trends with composition are unchecked. In crystals, the enthalpies of making ZnF₂ and GaF₃ from their metals' oxides and F₂, with O₂ given off, were compared with measured ones, at 298 K and with r²SCAN's harmonic modes. HSE06's were 2.5% off (0.05 eV for each F; a root mean square), within our bar of 0.2 eV, r²SCAN's and DD-PBE0's 3%, and HISS's 6%. HSE06's gap of amorphous InGaZnO₄ is 21% under measured ones, and DD-PBE0's and HISS's are 8 to 9% over."}, "density_g/cm³": 6.17, "sites": "14 in 7 cells, each an O that was chosen at random, apart from its cell's others", "of_which_are_in_a_lower_form_of_their_cell,_to_which_the_defect_led,_and_needn't_be_typical": 2, "of_which_had_their_hops_searched,_and_so_could_settle_lower": 12, "mean_gap_eV": {"r²SCAN": 0.96, "HSE06": 2.06, "DD-PBE0": 2.74, "HISS": 2.95, "HSE06, relaxed": 2.12}, "the formation energy at charge −1, in eV": {"sites": 13, "mean": {"r²SCAN": -2.99, "HSE06": -2.94, "DD-PBE0": -3.25, "HISS": -3.61, "HSE06, relaxed": -2.96}, "standard_deviation": {"r²SCAN": 0.22, "HSE06": 0.21, "DD-PBE0": 0.22, "HISS": 0.22, "HSE06, relaxed": 0.22}, "least": {"r²SCAN": -3.33, "HSE06": -3.29, "DD-PBE0": -3.6, "HISS": -3.95, "HSE06, relaxed": -3.31}, "most": {"r²SCAN": -2.54, "HSE06": -2.55, "DD-PBE0": -2.85, "HISS": -3.23, "HSE06, relaxed": -2.55}}}